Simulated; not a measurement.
{"formula": "Ti2Pd2Sn", "space_group": "R-3m", "property": "plasma frequency and Fermi velocity", "method": {"name": "r²SCAN", "program": "The DFT code and BoltzTraP2 26.3.1", "known_error": "In our tests on 28 metals, its plasma frequencies missed the measured ones by 13% in the median and were mostly too high, most of all in the magnets Fe and FeSn, at 1.7 and 2.6 times the measured."}, "notes": ["BoltzTraP2 interpolated the bands from 765 irreducible k-points. The sums over the Fermi surface are at 300 K, without spin–orbit coupling. The plasma frequency is Drude's, unscreened. All electrons are taken to have one mean free path λ, which isn't calculated. Correlations that make electrons heavier are left out.", "These are the figures of the magnetic order that is given, and can change much with that order.", "The remaining notes are on the crystal's structure and ground state.", "r²SCAN can give a metal moments that are too large, or that the real one lacks, and can choose the wrong order."], "structure": {"cell": {"a": 4.493, "c": 14.275}, "sites": [["Ti", "6c", 0, 0, 0.2067], ["Pd", "6c", 0, 0, 0.4044], ["Sn", "3a", 0, 0, 0]], "relaxed_in": "r²SCAN", "starting_structure": "a calculated one from the Alexandria database"}, "values": {"plasma_frequency_eV": 2.79, "rms_fermi_velocity_1e5_m_per_s": 3.25, "resistivity_times_mean_free_path_1e-16_ohm_m2": 22.3, "lowest_plasma_frequency_eV": 2.32, "highest_plasma_frequency_eV": 2.99, "resistivity_times_mean_free_path_along_best_axis_1e-16_ohm_m2": 19.9, "resistivity_times_mean_free_path_along_worst_axis_1e-16_ohm_m2": 29.3, "spin_polarisation_of_current_percent": 61}, "ground_state": {"method": "r²SCAN", "program": "dft", "energy_above_hull_meV_per_atom": 30, "magnetic_order": "ferromagnetic"}, "notes_on_the_results": {"notes": ["The plasma frequency is 2.99 eV in the ab plane and 2.32 along c, with a root mean square of 2.79.", "The resistivity times λ is 19.9 × 10⁻¹⁶ Ω m² in the ab plane and 29.3 along c, with a harmonic mean of 22.3.", "The mean plasma frequency is 2.50 eV for the majority spin and 1.23 eV for the minority spin, which add in squares. In these sums the two spins have 0.40 and 0.07 states per eV and atom, with root-mean-square velocities of 3.17 and 3.69 × 10⁵ m/s. With one relaxation time, the current's spin polarisation is 61%, in favour of the majority spin."]}, "run_times": {"this_property": ["r²SCAN single point with band energies, 5 runs (5 atoms, 1,600 k-points, spin-polarised): from 10 s (bands at 111 k-points) to 18 s (bands at 765 k-points) on 16 vCPUs (AMD EPYC), summing to 70 s.", "BoltzTraP2, band interpolation and Boltzmann transport, 3 runs (5 atoms, 10 bands): from 6 s (111 irreducible k-points) to 7 s (765 irreducible k-points) on 4 vCPUs (AMD EPYC), summing to 20 s.", "Together these used 20 vCPU-minutes."]}}